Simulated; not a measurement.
{"formula": "Sc3CoNi8", "space_group": "R3m", "property": "magnetic moments under pressure", "method": {"name": "r²SCAN, from cells of slightly less and more volume with the shape and atoms relaxed, at 0 K", "program": "dft", "known_error": "In our tests of r²SCAN on three strongly magnetic metals, the net moment's fall with pressure was within 12% of the measured one in two of them, but three times too small in YFe₂, and in 29 crystals whose d ln m/d ln V was 1 or more, another meta-GGA found no magnetic order in half, and typically differed by a factor of two in the rest."}, "notes": ["The remaining notes are on the crystal's structure and ground state.", "r²SCAN puts the magnetic metals Cr, Fe and Co too low in energy beside many of their compounds, so one that has been made can seem unstable, most of all where that element is among its competing phases.", "r²SCAN can give a metal moments that are too large, or that the real one lacks, and can choose the wrong order."], "structure": {"cell": {"a": 4.77, "c": 23.485}, "sites": [["Sc", "3a", 0, 0, 0], ["Sc", "3a", 0, 0, 0.13], ["Sc", "3a", 0, 0, 0.5162], ["Co", "3a", 0, 0, 0.6345], ["Ni", "3a", 0, 0, 0.3188], ["Ni", "3a", 0, 0, 0.819], ["Ni", "9b", 0.1673, 0.8327, 0.4016], ["Ni", "9b", 0.1682, 0.8318, 0.9028]], "relaxed_in": "r²SCAN", "starting_structure": "a calculated one from the Alexandria database"}, "values": {"log_moment_slope_with_log_volume": 1.46, "hydrostatic_bulk_modulus_GPa": 160}, "ground_state": {"method": "r²SCAN", "program": "dft", "energy_above_hull_meV_per_atom": 30, "magnetic_order": "ferromagnetic"}, "notes_on_the_results": {"notes": ["With 2% less and more volume (steps of 0.02 in ln V), and the shape and atoms relaxed, in the same magnetic order, the pressure changes by +3.35 and −3.06 GPa, which is a bulk modulus of 160 GPa. Each 1% of volume changes a by 0.33% and c by 0.34%.", "The integral of the spin density's size, which is 0.41 μB per atom, changes by −2.95% when squeezed and by +2.87% when stretched, so d ln m/d ln V is 1.46. The net moment changes by −0.054 and +0.050 μB per formula unit."]}, "run_times": {"this_property": ["r²SCAN relaxation in a fixed cell, 5 runs (12 atoms, 784 k-points, spin-polarised): from 27 s (2 steps) to 1.8 min (3 steps) on 16 vCPUs, summing to 5.5 min."]}}